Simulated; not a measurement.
{"formula": "AuPS2", "space_group": "Pm", "property": "band gap under pressure", "method": {"name": "r²SCAN+rVV10, from cells of slightly less and more volume with the shape and atoms relaxed, at 0 K", "program": "dft", "known_error": "In our tests of r²SCAN on nine mostly stiff crystals without moments, the gap's dE/d ln V was on average 1.0 eV from the measured one and its dE/dP 7 meV per GPa, though a soft crystal's error per GPa can be many times that."}, "notes": ["Its molecules, chains or layers are only weakly bound to one another, so the modulus, and any slope per GPa, is rough.", "The slopes leave out spin–orbit coupling, which can change them."], "caution": "Some of these results are doubtful; see the notes after them.", "structure": {"cell": {"a": 5.527, "b": 3.224, "c": 5.314, "beta": 112.23}, "sites": [["Au", "1a", 0, 0, 0], ["P", "1a", 0.3426, 0, 0.866], ["S", "1a", 0.6802, 0, 0.1903], ["S", "1b", 0.3376, 0.5, 0.5914]], "relaxed_in": "r²SCAN+rVV10", "starting_structure": "a calculated one from the Alexandria database"}, "values": {"gap_slope_with_pressure_meV_per_GPa": -5.9, "gap_slope_with_log_volume_eV": 0.14, "least_direct_gap_slope_with_log_volume_eV": -0.24, "hydrostatic_bulk_modulus_GPa": 23.7}, "ground_state": {"method": "r²SCAN+rVV10", "program": "dft", "energy_above_hull_meV_per_atom": 23, "band_gap_eV": 0.82, "band_gap_with_spin_orbit_eV": 0.78, "magnetic_order": "none"}, "notes_on_the_results": {"notes": ["With 2% less and more volume (steps of 0.02 in ln V), and the shape and atoms relaxed, the pressure changes by +0.51 and −0.43 GPa, which is a bulk modulus of 23.7 GPa. Each 1% of volume changes a by 0.09%, b by 0.11% and c by 0.71%, and the angles too.", "The r²SCAN+rVV10 gap changes by −3 meV when squeezed and by +3 meV when stretched, so dE/d ln V is 0.14 eV and dE/dP is −5.9 meV per GPa.", "The least direct gap changes by +5 meV when squeezed and by −5 meV when stretched, so its dE/d ln V is −0.24 eV and its dE/dP is 10.3 meV per GPa.", "A slope of under 1 eV in the volume is within the method's error, so even its sign is unsure.", "The remaining notes are on the crystal's structure and ground state.", "At its size, the gap in r²SCAN+rVV10 is typically 20 to 40% too narrow, by our tests, and can be under half the real one."]}, "run_times": {"this_property": ["r²SCAN+rVV10 relaxation in a fixed cell, 7 runs (4 atoms, 440 k-points): from 8 s (3 steps) to 12 s (4 steps) on 16 vCPUs, summing to 71 s.", "r²SCAN+rVV10 single point with band energies, 3 runs (4 atoms): from 10 s (270 k-points, bands at 99 k-points) to 16 s (240 k-points, bands at 105 k-points) on 4 vCPUs (AMD EPYC), summing to 38 s.", "Together these used 21 vCPU-minutes."]}}